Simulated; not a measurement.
{"formula": "In2Ti2O7", "space_group": "C2/m", "property": "spin–orbit splittings at the band edges", "method": {"name": "r²SCAN with spin–orbit coupling", "program": "dft", "known_error": "In our tests on 11 semiconductors with no atom heavier than tellurium, r²SCAN's split-off energies were typically 5% under the measured ones (in Carrier and Wei, arXiv:cond-mat/0403409), while its gaps are usually too narrow, and its spin splittings have had only one test against measurement (Sakano et al., arXiv:1205.3005)."}, "notes": ["The bands, and so the gap, were made self-consistent with spin–orbit coupling, with no atom moved.", "The crystal has an inversion, which with time reversal keeps every level twofold, so no band's spins are split.", "Coordinates of k are in the reciprocal axes of the conventional cell.", "The remaining notes are on the crystal's structure and ground state.", "In a wide-gap oxide of Ti, V, Nb, Ta, Mo or W, the gap in r²SCAN is typically 0 to 15% below the measured edge of absorption, by our tests."], "values": {"r²SCAN_gap_without_the_coupling_eV": 3.8, "r²SCAN_gap_with_the_coupling_eV": 3.8, "valence_top_at": "near k = (0, 0.12, 0)", "conduction_bottom_at": "Γ", "valence_spin_splitting_meV": 0, "valence_spin_splitting_coefficient_α_eV_Å": 0, "conduction_spin_splitting_meV": 0, "conduction_spin_splitting_coefficient_α_eV_Å": 0}, "structure": {"cell": {"a": 6.493, "b": 9.065, "c": 5.208, "beta": 100.72}, "sites": [["In", "4g", 0, 0.3117, 0], ["Ti", "4i", 0.2501, 0, 0.3994], ["O", "2c", 0, 0, 0.5], ["O", "4i", 0.429, 0, 0.7272], ["O", "8j", 0.2322, 0.1699, 0.2062]], "relaxed_in": "r²SCAN", "starting_structure": "a calculated one, made by putting other elements into a structure from the Materials Project or the Crystallography Open Database and relaxing it with the learned potential PET-OMat"}, "ground_state": {"method": "r²SCAN", "program": "dft", "energy_above_hull_meV_per_atom": 33, "magnetic_order": "none"}, "notes_on_the_results": {"notes": ["Without the coupling, the valence edge at Γ has three levels within 268 meV. With it, the second pair of levels there lies 188 meV lower than the first, and the third 267 meV lower. The closest fit to one threefold level has a split-off energy of under 1 meV. That doesn't count as a value, since unrelated levels can fit so small an energy by chance.", "Without the coupling, the conduction edge isn't a threefold level that lies clear of the other bands, so it gets no split-off energy."]}, "run_times": {"this_property": ["r²SCAN+SOC single point with band energies (11 atoms, 64 k-points, with a search for the band edges): 70 s on 16 vCPUs (AMD EPYC)."]}}